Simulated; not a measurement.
{"formula": "SnBr2", "space_group": "Pnma", "property": "a calculation that gave no result", "of": {"calculation": "a search for hops corrected by DFT", "settings": {"ion": "Sn", "by": "interstitial", "directions": 3}}, "method": {"name": "a search for hops corrected by DFT, for the crystal as relaxed in r²SCAN+rVV10", "program": "UPET 0.3.1, and the DFT code"}, "notes": ["The remaining notes are on the crystal's structure and ground state.", "The gap of a halide in r²SCAN+rVV10 is typically 25 to 35% too narrow, by our tests."], "structure": {"cell": {"a": 8.574, "b": 4.181, "c": 10.433}, "sites": [["Sn", "4c", 0.1246, 0.25, 0.1684], ["Br", "4c", 0.0118, 0.25, 0.6799], ["Br", "4c", 0.3334, 0.25, 0.4483]], "relaxed_in": "r²SCAN+rVV10", "starting_structure": "a calculated one from the Materials Project"}, "ground_state": {"method": "r²SCAN+rVV10", "program": "dft", "energy_above_hull_meV_per_atom": 0, "magnetic_order": "none"}, "notes_on_the_results": {"notes": ["No barrier is given for interstitial Sn in all three directions, since one candidate hop's saddle wasn't reached or wasn't sought, and the learned potential's rough energy halfway along it, 0.25 eV in this supercell, leaves open that this hop gives a lower path, once 0.15 eV is allowed for that energy's error. The search ran in the learned potential PET-MAD, in a supercell of 48 atoms that repeats every 12.0 Å, with the crystal's lattice held. The interstitial is made by adding Sn²⁺, against a uniform background charge. As the potential relaxes it in this supercell, without DFT, the interstitial can rest in several forms. Form A is at (0.38, 0.25, 0.03), with 5 Br at 2.81 to 2.95 Å and 1 Sn at 3.13 Å. Form B, which is 0.07 eV higher, is a pair of Sn atoms 3.13 Å apart that share one Sn site. Form C, which is 0.44 eV higher, is at (0.25, 0.25, 0.97), with 5 Br at 2.81 to 3.24 Å and 1 Sn at 3.13 Å. Form D, which is 0.45 eV higher, is a pair of Sn atoms 2.90 Å apart that share one Sn site. In r²SCAN+rVV10, form A is the lowest, and form B is 0.08 eV higher. As DFT relaxed form B, an atom moved 1.1 Å, so its energy may be another form's. Energies are counted from the interstitial's lowest form, and the potential's values, in the same supercell, are in brackets. Those values, all of the potential's other figures below and the lengths of the hops come from structures that the potential relaxed and DFT didn't. The interstitial's hop calculated in r²SCAN+rVV10 is one from form A to form A, of 2.94 Å, with its saddle at 0.55 eV (0.53). The potential's own energies, on structures that it relaxed and DFT didn't, give 0.53 eV in this supercell. Taken as they stand, DFT's give a path in all three directions at 0.55 eV. That figure fails a check, so it may be far off, and doesn't count as a value. The path also needs 2 other kinds of hop, with lower saddles, which only the potential calculated. In the supercell the potential has 0.53 eV for the saddle that limits its own easiest path, and on the same structures, with no atom moved, a second potential, PET-OMat, has 0.57 eV."]}, "run_times": {"this_calculation": ["The learned potential PET-MAD, relaxations and nudged elastic bands for an interstitial's hops, then single points of the smaller cell in PET-OMat (49 atoms, at least 13 paths, minima and saddles relaxed again with 289 atoms): 9.8 min on 16 vCPUs (Intel Xeon).", "The learned potential PET-MAD, finite-difference Hessian to precondition DFT's steps, 3 runs (49 atoms): 30 to 31 s each on 4 vCPUs (AMD EPYC), summing to 92 s.", "r²SCAN+rVV10 single point, 15 runs (49 atoms, 1 k-point, charged cell): 18 to 29 s each on 4 vCPUs (AMD EPYC), summing to 5.6 min.", "Together these used 3.1 vCPU-hours."]}}